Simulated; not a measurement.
{"formula": "Sb2S3", "space_group": "P2_1/m", "property": "relaxed structure and formation energy", "method": {"name": "r²SCAN+rVV10", "program": "our DFT code", "known_error": "On layered crystals in our tests, it missed measured formation enthalpies by 0.08 eV per atom and volumes by 1.9% on average. Its competing phases and elements may have used one too. Put on one zero, their energies agreed within 0.13 meV per atom in nine of ten, but about one magnetic run in fifty ended in another state."}, "notes": ["A learned potential took the relaxation's first steps, and DFT finished it. No distortion of lower symmetry was looked for, except any that an order of spins or orbitals brings, so the crystal may be unstable against one.", "The values with spin–orbit coupling rest on a further run, with no atom moved. All the others leave it out. In our tests on six compounds, our DFT code and VASP differed by 0.01 eV per atom on average in the coupling's effect on the formation energy.", "The hull is built from a list of measured and predicted phases of these elements, in the same method. Most of those were relaxed by a learned potential and then loosely by DFT, which in a few left the potential's cell as it was.", "A label such as Sb1 counts that element's sites, in the structure's order.", "The formation energy is relative to rhombohedral Sb and orthorhombic S₈.", "Without spin–orbit coupling, a narrow gap in r²SCAN+rVV10 of a compound of Sb, Te, Hg or Tl can be too wide as well as too narrow."], "structure": {"cell": {"a": 7.884, "b": 3.828, "c": 8.368, "beta": 93.94}, "sites": [["Sb", "2e", 0.0416, 0.25, 0.199], ["Sb", "2e", 0.597, 0.25, 0.3232], ["S", "2e", 0.1519, 0.25, 0.6528], ["S", "2e", 0.6405, 0.25, 0.6173], ["S", "2e", 0.8145, 0.25, 0.975]], "relaxed_in": "r²SCAN+rVV10", "before_relaxation": {"source": "a calculated one from the Alexandria database", "space_group": "P2_1/m", "cell": {"a": 8.324, "b": 3.878, "c": 8.38, "beta": 90.26}, "sites": [["Sb", "2e", 0.0381, 0.25, 0.1975], ["Sb", "2e", 0.6152, 0.25, 0.3373], ["S", "2e", 0.1455, 0.25, 0.642], ["S", "2e", 0.6221, 0.25, 0.6331], ["S", "2e", 0.8238, 0.25, 0.985]]}}, "values": {"formation_energy_eV_per_atom": -0.263, "energy_above_hull_meV_per_atom": 56, "cohesive_energy_eV_per_atom": 3.23, "band_gap_eV": 1.07, "gap_is_direct": false, "least_direct_gap_eV": 1.22, "density_g_per_cm3": 4.48, "volume_Å3_per_atom": 25.2, "magnetic_order": "none", "formation_energy_with_spin_orbit_eV_per_atom": -0.253, "band_gap_with_spin_orbit_eV": 1.04, "least_direct_gap_with_spin_orbit_eV": 1.12, "dimensions_of_bonding": 2, "is_polar": false, "nearest_neighbours_Å": {"Sb–S": 2.46}, "neighbours": {"Sb1": "5 S (1 at 2.50, 2 at 2.70 and 2 at 2.79 Å)", "Sb2": "5 S (1 at 2.46 and 4 at 2.75 Å)", "S1": "4 Sb (2 at 2.75 and 2 at 2.79 Å)", "S2": "3 Sb (1 at 2.46 and 2 at 2.75 Å)", "S3": "3 Sb (1 at 2.50 and 2 at 2.70 Å)"}, "shortest_distances_of_other_pairs_Å": {"Sb–Sb": 3.72}, "lowest_mixture_of_other_formulas": [{"formula": "Sb4S5", "space_group": "P2_1/m", "share_of_atoms": 0.6, "formation_energy_eV_per_atom": -0.246, "structure_is_by_analogy": true}, {"formula": "SbS2", "space_group": "C2/m", "share_of_atoms": 0.4, "formation_energy_eV_per_atom": -0.259, "structure_is_by_analogy": true}], "energy_above_that_mixture_meV_per_atom": -12}, "measured": ["Measured on Sb2S3 (Pnma): band gap 1.62 eV.", "Measured on Sb2S3 (Pnma): band gap 1.7 eV (0 K).", "Measured on Sb2S3 (orthorhombic, Pnma): band gap 1.7 eV (300 K).", "Measured on Sb2S3 (Pnma): cohesive energy 3.12 eV per atom (heats of formation).", "Measured on Sb2S3 (Pnma): density 4610 kg/m³, or 4.61 g/cm³.", "Measured on Sb2S3 (orthorhombic, Pnma): density 4.64 g/cm³.", "Measured on Sb2S3 (stibnite, Pnma): density 4.56 g/cm³.", "Measured on Sb2S3 (amorphous): formation enthalpy -35.2 kcal/mol (298 K, orange form).", "Measured on Sb2S3 (amorphous): formation enthalpy -35.2 kcal/mol, or -0.305 eV/atom (298 K, orange form).", "Measured on Sb2S3 (phase not stated): formation enthalpy -33.9 kcal/mol, or -0.294 eV/atom (lilac form; from rhombic S).", "Measured on Sb2S3 (Pnma): smallest direct gap 1.72 eV (single crystal, optical absorption).", "Measured on Sb2S3 (Pnma): volume 24.33 Å³/atom (225 K, diffraction).", "Measured on Sb2S3 (Pnma): volume 24.41 Å³/atom (diffraction)."], "notes_on_the_results": {"notes": ["Through its 5 S, each Sb shares edges with 5 Sb, and corners with 2 Sb (Sb–S–Sb 149°).", "The strongest bonds, judged by their lengths, form layers, and the shortest contact between those is S–S at 3.21 Å.", "The crystal lies 56 meV per atom above another structure of this formula, one from the Materials Project in space group Pnma, whose strongest bonds, judged by their lengths, form chains. That structure has a formation energy of −0.319 eV per atom and 24.6 Å³ per atom, and is listed with 20 atoms in its primitive cell. On its own mesh of k-points, that structure's gap is 1.5 eV in r²SCAN+rVV10.", "No moments survive from a start with parallel spins.", "The band gap is indirect, from a point near k = (0.16, 0, 0.09) to a point near k = (0.5, 0.25, −0.5). The least direct gap lies at a point near k = (0.18, 0, 0.23). Here k is in the reciprocal axes of the conventional cell."]}, "run_times": {"relaxation_and_ground_state": ["The learned potential PET-MAD, first guess at the structure, which DFT may not use (10 atoms): 12 s on 4 vCPUs (AMD EPYC).", "Our DFT code, r²SCAN+rVV10 single point, 2 runs (10 atoms): 5 s (24 k-points) and 10 s (36 k-points, spin-polarised) on 4 vCPUs (AMD EPYC).", "Our DFT code, r²SCAN+rVV10 relaxation, 2 runs (10 atoms): 7 s (36 k-points, 8 steps) and 7 s (150 k-points, 5 steps) on 16 vCPUs (AMD EPYC).", "Our DFT code, r²SCAN+rVV10 single point with band energies, 2 runs (10 atoms, 36 k-points): 7 s (bands at 78 k-points) and 8 s (bands at 102 k-points) on 16 vCPUs (AMD EPYC).", "Our DFT code, r²SCAN+rVV10 single point with band energies, 3 runs (10 atoms, 36 k-points): from 7 s (bands at 15 k-points) to 11 s (bands at 35 k-points) on 4 vCPUs (AMD EPYC), summing to 29 s.", "Our DFT code, r²SCAN+rVV10+SOC single point with band energies (10 atoms, 24 k-points, bands at 16 k-points): 7 s on 16 vCPUs (AMD EPYC).", "Together these used 13 vCPU-minutes."]}}